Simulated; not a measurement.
{"formula": "Mg15In4Sn", "space_group": "P4/mmm", "property": "electric field gradients and quadrupole couplings", "method": {"name": "r²SCAN", "program": "dft", "known_error": "In our tests on 74 crystals, 83 quadrupole couplings of various elements lay typically 10% from the measured ones, and within 25% four times in five, though small ones can be far off."}, "notes": ["Spin–orbit coupling is left out, which can move the gradients at and beside In and Sn. In our tests it moved some heavy elements' by next to nothing, and Bi's in Bi₂Se₃ by over half."], "caution": "Some of these results are doubtful; see the notes after them.", "values": {"sites": null}, "structure": {"cell": {"a": 4.454, "c": 22.373}, "sites": [["Mg", "1a", 0, 0, 0], ["Mg", "2e", 0, 0.5, 0.5], ["Mg", "2g", 0, 0, 0.1997], ["Mg", "2g", 0, 0, 0.3998], ["Mg", "4i", 0, 0.5, 0.1004], ["Mg", "4i", 0, 0.5, 0.2996], ["In", "2h", 0.5, 0.5, 0.2003], ["In", "2h", 0.5, 0.5, 0.4], ["Sn", "1c", 0.5, 0.5, 0]], "relaxed_in": "r²SCAN", "starting_structure": "a calculated one from the Alexandria database"}, "ground_state": {"method": "r²SCAN", "program": "dft", "energy_above_hull_meV_per_atom": 12, "magnetic_order": "none"}, "notes_on_the_results": {"notes": ["The gradients are for atoms at rest. Vzz is the tensor's principal value of largest size, in 10²¹ V/m², and η its asymmetry. C_Q is the size of eQVzz/h, for ¹¹⁵In, which has spin 9/2 and Q = +772 mb (Stone, IAEA, INDC(NDS)-0833, 2021). A site's number counts its element's sites in the structure's order. None is given as a value, since a gradient at In didn't settle.", "The gradient at In1 didn't settle, since its Vzz of about −0.98 changes by 0.61 on a coarser mesh of k-points.", "The gradient at In2 didn't settle, since its Vzz of about +0.02 changes by 0.54 on a coarser mesh of k-points.", "Vzz at other sites: Mg1 −0.30, Mg2 −0.17, Mg3 −0.07, Mg4 −0.16, Mg5 −0.25, Mg6 −0.17, Sn +2.37. Vzz at Mg2, Mg3 and Mg4 is unsure, since it changes much with the k-points.", "At another element's site that isn't called unsure, a coarser mesh of k-points may change the gradient by up to a quarter, or by 0.04 × 10²¹ V/m² where it is small."]}, "run_times": {"this_property": ["r²SCAN single point with electric field gradients, 2 runs (20 atoms): 11 s (256 k-points) and 18 s (392 k-points) on 16 vCPUs (AMD EPYC)."]}}